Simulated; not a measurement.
{"formula": "USbSe4", "space_group": "C2/m", "property": "effective masses", "method": {"name": "r²SCAN+rVV10 without spin–orbit coupling or phonons, as the bare bands' conductivity masses, averaged over each edge's carriers at 300 K", "program": "The DFT code and BoltzTraP2 26.3.1"}, "notes": ["The layers lie in the bc plane.", "A carrier's mass is the harmonic mean over directions.", "The distance to the next band is the least at one k-point, among the states within 0.1 eV of the edge.", "The masses are averaged over magnetic domains.", "The moments are held in their order, which a real crystal may have lost at 300 K. Another order, even of nearly the same energy, can halve or double a heavy mass.", "In reality an actinide's 5f bands are much changed by spin–orbit coupling and by correlation, which are left out, so the figures for any edge that is made of them are only a rough guide.", "The remaining notes are on the crystal's structure and ground state.", "A partly filled 5f shell has several states in r²SCAN, and a calculation can end in one that is up to 0.1 eV per atom above the lowest, with another gap and another ranking of the magnetic orders.", "The ground state's moments on uranium are the spins alone, without the orbital moments that spin–orbit coupling brings. The real moments on uranium, and their order, may be quite different, or they may vanish.", "r²SCAN puts the filled 5f levels of uranium too high and the empty ones too low, so the real gap may be much wider than r²SCAN's.", "With spin–orbit coupling a gap in r²SCAN+rVV10 is usually too narrow, so it needn't be nearer the real one than the gap without.", "r²SCAN+rVV10 can choose the wrong magnetic order, or give one to a crystal that really has none."], "caution": "Some of these results are doubtful; see the notes after them.", "structure": {"cell": {"a": 14.051, "b": 4.1, "c": 7.077, "beta": 120.18}, "sites": [["U", "2a", 0, 0, 0], ["Sb", "2d", 0, 0.5, 0.5], ["Se", "4i", 0.1257, 0, 0.8076], ["Se", "4i", 0.3748, 0, 0.7163]], "relaxed_in": "r²SCAN+rVV10", "starting_structure": "a calculated one from the Alexandria database"}, "values": {"electron_mass_mₑ": 5.6, "electron_masses_by_direction_mₑ": {"along b": 3.2, "at 24° from the normal to the ab plane": 5.5, "at 5° from [10−1]": 24}, "electron_mass_within_layers_mₑ": 5.0, "electron_density_of_states_mass_mₑ": 6.1, "effective_density_of_conduction_states_at_300_K_per_cm3": 3.8e+20, "distance_to_the_next_conduction_band_of_its_spin_eV": 0.06, "hole_mass_mₑ": 0.73, "hole_masses_by_direction_mₑ": {"at 11° from the normal to the ab plane": 0.42, "along b": 0.86, "at 11° from a": 1.9}, "hole_mass_within_layers_mₑ": 0.59, "hole_density_of_states_mass_mₑ": 1.0, "effective_density_of_valence_states_at_300_K_per_cm3": 2.6e+19, "distance_to_the_next_valence_band_of_its_spin_eV": 0.05}, "ground_state": {"method": "r²SCAN+rVV10", "program": "dft", "energy_above_hull_meV_per_atom": 52, "magnetic_order": "antiferromagnetic"}, "notes_on_the_results": {"notes": ["The gap of these bands, 0.54 eV, is well under HSE06's, 1.15, so their edges may be other states than the real ones, or have other shapes.", "The magnetic cell is twice as large as the crystal's primitive cell. That folds the bands, so the next band can be the same one, brought from another wavevector."], "on_the_method": {"known_error": "We have no test on magnets or on bands as narrow as its electrons', whose masses depend strongly on the functional, and whose real carriers often hop as small polarons."}}, "run_times": {"this_property": ["r²SCAN+rVV10 single point with band energies, 5 runs (12 atoms, 144 k-points, spin-polarised): from 38 s (bands at 88 k-points) to 78 s (bands at 320 k-points) on 16 vCPUs, summing to 4.7 min.", "BoltzTraP2, band interpolation and Boltzmann transport (12 atoms, 10 bands, 610 irreducible k-points): 11 s on 4 vCPUs (AMD EPYC).", "Together these used 76 vCPU-minutes."]}}